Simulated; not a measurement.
{"material": "amorphous GeO₂", "defect": "Si in place of Ge", "method": "These results are calculated by density functional theory, in the hybrid HSE06 unless a key names another functional. The film is modelled by 6 periodic cells, with no surface, which were chosen from 11 for a low energy and a wide gap. First the learned potential PET-MAD-S 1.6 quenched them from the melt at about 60 K/ps, with springs to keep hot anions from pairing. r²SCAN then aged each by keeping whichever of over 100 local disturbances lowered it, and r²SCAN+rVV10 relaxed it to zero stress. Plain r²SCAN then relaxed its atoms once more. Each site is a random Ge atom of a cell. The film only relaxes about the defect, and isn't melted or annealed with it, so an impurity that was there during growth may be bonded otherwise. Our plane-wave PAW DFT code relaxed each charge at fixed volume and spin, first in r²SCAN (500 eV) from distorted starts and from the neighbouring charges' structures, and then in HSE06 (450 eV) from the best of those, at the k-point (¼, ¼, ¼), with Γ too for the band edges. Spin–orbit coupling and zero-point motion are left out. Charged cells have Kumagai and Oba's correction, and vertical levels that of Gake et al., both in our own code, with the film's dielectric constants from perturbation theory in r²SCAN, at Γ in one to three of its cells.", "known_error": "In our tests, mostly on vacancies, H and main-group guests in oxides and nitrides, a site's thermodynamic level in HSE06 moved by 0.05 eV in VASP at the same structures (root mean square), by 0.2 in a cell four times as large, and by 0.2 with 60% more starts, which moved a mean of six sites by 0.1. Most hardly moved, and a few by 1 eV or more. Those starts moved HSE06's vertical levels by 0.4 eV, and formation energies in both HSE06 and r²SCAN by 0.2, apart from two sites in Si₃N₄. Where we compared them, HSE06's gaps of such cells lay from about 1.5 eV under measured ones (SiO₂ and AlN) to about 1 over (Nb₂O₅), so whether a level near an edge is in a real film's gap isn't settled.", "check_against_measurements": "In HSE06, eleven vertical levels in amorphous oxides were 0.9 eV from measured absorption, photoemission and detrapping energies (root mean square), which misses our bar of 0.6, though an absorption also has the attraction that these leave out. The error in a change was 1.2 eV, against 2.1 for predicting none. HSE06's thermodynamic levels in two silicate glasses failed against redox potentials in melts: under 80% of pairs were in order, and changes were worse than predicting none. A melt compensates each charge and these cells don't, and the errors follow the defect's charge, by about 1 eV for each unit.", "definitions": "A level is the Fermi level at which two relaxed charges are equal in energy, whatever barrier lies between them. A vertical level keeps the atoms of its first charge, and has no attraction between electron and hole. Each method's edges are its own highest filled and lowest empty levels of the same cell with nothing added. They can be tail states, and they and the film's own traps can lie on the miscoordinated atoms that a fast quench leaves. U is the level at which a charge gains an electron less that at which it loses one. It is given only at sites where every carrier is on or beside the defect, and the spin on the Si changes in both steps with no bond between anions made or broken, so its mean needn't be the difference of the mean levels. A carrier counts as spread if under about half of it lies in a sphere of 15 atoms' volume. So small a cell can't hold a shallow, hydrogen-like state. A state with no unpaired electron is spin-restricted. Each method has its own state of each charge, which is the lowest that it found, except that one with a spread carrier has to be 0.7 eV lower to count, and one with a carrier trapped elsewhere 0.5 eV. Charges that weren't tried can be lower, as the film itself can trap further carriers. A bond is any contact within 0.45 Å of the covalent radii's sum that no third atom bridges at over 80°. Formation energies have the Fermi level at the method's own valence edge, and exchange atoms with Si and Ge. They leave out what the glass itself gained, where undoing the defect shows a gain. If the Si held all the change, its formal valence would be the charge plus 4. An atom's spin or share is that in its Voronoi cell.", "charges_tried": ["+1", "0", "−1", "−2"], "site": "5 of 6", "place_angstrom": [4.72, 11.15, 3.91], "bonds_of_the_Ge_that_was_there_in_r2scan": "O at 1.74, O at 1.75, O at 1.75, O at 1.75 Å", "the_host_cells_atoms_by_number_of_bonds_in_r2scan": {"Ge": {"4": 36}, "O": {"2": 72}}, "structure_before_relaxing_made_from_the_r2scan_host": {"lattice_angstrom": [[12.326, -0.205, -0.277], [-0.206, 11.805, -0.128], [-0.279, -0.127, 11.4]], "positions_angstrom": {"Ge1": [4.34, 6.1, 3.84], "Ge2": [3.3, 0.14, 9.24], "Ge3": [2.19, 4.35, 8.9], "Ge4": [5.08, 2.06, 2.57], "Ge5": [4.16, 5.97, 7.0], "Ge6": [8.89, 7.92, 3.61], "Ge7": [11.45, 9.47, 8.55], "Ge8": [5.05, 1.23, 6.77], "Ge9": [4.36, 2.43, 10.8], "Ge10": [7.1, 5.72, 4.65], "Ge11": [1.97, 9.57, 7.82], "Ge12": [6.59, 3.94, 7.17], "Ge13": [1.63, 4.59, 3.51], "Ge14": [11.07, 9.94, 3.8], "Ge15": [8.91, 7.89, 9.43], "Ge16": [0.25, 2.47, 1.56], "Ge17": [8.96, 4.91, 8.85], "Ge18": [4.97, 8.71, 7.75], "Ge19": [1.49, 6.27, 11.2], "Ge20": [6.52, 8.93, 5.05], "Ge21": [4.21, 7.78, 1.2], "Ge22": [-0.07, 11.8, -0.16], "Ge23": [9.91, 2.14, 8.42], "Ge24": [1.78, 11.07, 4.94], "Ge25": [0.57, 1.84, 8.25], "Ge26": [-0.16, 6.57, 2.27], "Ge27": [1.33, 9.04, 0.97], "Ge28": [6.85, 10.15, 9.62], "Ge29": [10.08, 4.5, 0.68], "Ge30": [7.22, 1.48, 10.13], "Ge31": [10.77, -0.15, 6.56], "Ge32": [2.85, 2.35, 4.96], "Ge33": [10.52, 0.23, 1.87], "Ge34": [8.05, 2.21, 1.78], "Ge35": [7.4, 8.48, 0.58], "O36": [3.23, 10.33, 4.32], "O37": [3.37, 3.57, 9.93], "O38": [3.03, 5.42, 2.92], "O39": [0.95, 1.52, 0.26], "O40": [9.11, 6.57, 8.31], "O41": [0.83, 5.72, 1.1], "O42": [0.9, 7.92, 10.92], "O43": [11.26, 3.22, 0.68], "O44": [4.82, 0.31, 2.57], "O45": [10.51, 10.1, 7.22], "O46": [8.13, 7.38, 10.91], "O47": [8.25, 8.95, 4.89], "O48": [11.92, 1.11, 2.44], "O49": [7.26, 4.5, 8.68], "O50": [7.61, 4.64, 5.91], "O51": [4.96, 4.43, 6.87], "O52": [0.27, 5.69, 3.72], "O53": [1.84, 3.76, 5.03], "O54": [7.19, -0.01, 9.24], "O55": [3.48, 6.52, 0.2], "O56": [4.59, 0.12, 8.04], "O57": [5.86, 2.55, 9.88], "O58": [3.05, 9.11, 1.33], "O59": [0.45, 8.76, 8.11], "O60": [2.81, 5.73, 8.04], "O61": [5.49, 0.42, 5.3], "O62": [8.57, 6.21, 3.86], "O63": [5.26, 9.51, 9.26], "O64": [1.95, 0.91, 4.52], "O65": [11.51, 1.82, 9.05], "O66": [6.77, 2.4, 2.94], "O67": [8.04, 8.41, 2.18], "O68": [6.19, 7.2, 5.11], "O69": [1.93, 1.17, 9.05], "O70": [0.47, 10.14, 4.3], "O71": [5.85, 9.59, 6.51], "O72": [3.6, 6.4, 5.4], "O73": [4.69, 7.49, 2.85], "O74": [10.52, 8.55, 9.69], "O75": [5.76, 5.04, 3.75], "O76": [10.76, 0.04, 0.12], "O77": [9.85, 3.79, 7.83], "O78": [0.74, 10.65, 0.89], "O79": [4.7, 2.92, 1.1], "O80": [6.48, 2.19, 7.13], "O81": [3.96, 0.72, 10.73], "O82": [5.35, 7.01, 7.78], "O83": [0.32, 8.25, 2.21], "O84": [8.77, 2.19, 9.74], "O85": [7.5, 10.12, -0.07], "O86": [5.73, 8.04, 0.39], "O87": [-0.04, 0.96, 6.87], "O88": [5.91, 9.89, 3.72], "O89": [9.18, 1.11, 2.51], "O90": [10.6, 8.24, 3.83], "O91": [9.54, 0.94, 7.18], "O92": [7.43, 1.29, 0.43], "O93": [7.95, 9.15, 8.67], "O94": [2.52, 10.31, 9.31], "O95": [3.27, 8.54, 7.31], "O96": [9.59, 4.95, 10.46], "O97": [1.19, 3.42, 7.83], "O98": [1.78, 10.89, 6.68], "O99": [1.07, 5.17, 9.96], "O100": [1.54, 3.29, 2.34], "O101": [10.51, 5.95, 1.6], "O102": [3.54, 2.09, 6.54], "O103": [10.4, 10.38, 2.26], "O104": [-0.26, 11.12, 9.6], "O105": [10.32, 11.2, 4.77], "O106": [8.61, 3.82, 1.36], "O107": [4.12, 2.75, 3.84], "Si108": [4.72, 11.15, 3.91]}}, "gap_in_hse06_ev": 5.19, "gap_in_r2scan_ev": 3.9, "levels": [{"charges": "+1/0", "above_valence_edge_in_hse06_ev": 0.61, "below_conduction_edge_in_hse06_ev": 4.58, "above_valence_edge_in_r2scan_ev": -0.1, "notes_on_hse06": ["Here a carrier lies mainly on the film's atoms beyond the defect's first neighbours at charge +1, in a trap that the film has anyway or that the defect made."]}, {"charges": "0/−1", "above_valence_edge_in_hse06_ev": 5.34, "below_conduction_edge_in_hse06_ev": -0.15, "above_valence_edge_in_r2scan_ev": 4.28, "notes_on_hse06": ["Here it lies above the conduction edge, so charge −1 is at best metastable.", "Here a carrier lies mainly on the film's atoms beyond the defect's first neighbours at charge −1, in a trap that the film has anyway or that the defect made."]}, {"charges": "−1/−2", "above_valence_edge_in_hse06_ev": 4.57, "below_conduction_edge_in_hse06_ev": 0.63, "above_valence_edge_in_r2scan_ev": 3.66, "notes_on_hse06": ["Here a carrier lies mainly on the film's atoms beyond the defect's first neighbours at charge −1 and −2, in a trap that the film has anyway or that the defect made."]}, {"charges": "0/−2", "above_valence_edge_in_hse06_ev": 4.96, "below_conduction_edge_in_hse06_ev": 0.24, "above_valence_edge_in_r2scan_ev": 3.97, "notes_on_hse06": ["Here a carrier lies mainly on the film's atoms beyond the defect's first neighbours at charge −2, in a trap that the film has anyway or that the defect made."]}], "states_in_hse06": [{"charge": "+1", "unpaired_electrons": 1, "carriers": "some trapped elsewhere in the film", "lowest_of_the_charges_tried_at_fermi_levels": "below 0.61 eV", "formation_energy_in_r2scan_ev": -3.57, "correction_included_in_hse06_ev": 0.22, "bonds_of_the_added_Si": "O at 1.62, O at 1.62, O at 1.63, O at 1.63 Å", "atoms_with_most_spin": [{"atom": "O38", "spin": 0.8, "from_the_added_atom_angstrom": 6.0, "bonds": "Ge at 1.84, Ge at 1.90 Å"}, {"atom": "O73", "spin": 0.12, "from_the_added_atom_angstrom": 4.0, "bonds": "Ge at 1.73, Ge at 1.76 Å"}], "unpaired_electrons_tried_in_either_method": [1], "starts": {"HSE06": 3, "r²SCAN": 10}, "largest_force_ev_per_angstrom": 0.022, "relaxed_positions_of_atoms_that_moved_over_0.15_angstrom": {"Ge1": [4.5, 6.18, 3.95], "Ge6": [8.91, 8.05, 3.71], "Ge16": [0.19, 2.57, 1.43], "Ge17": [8.85, 4.9, 8.97], "Ge26": [-0.01, 6.64, 2.24], "Ge35": [7.45, 8.59, 0.74], "O36": [3.3, 10.45, 4.17], "O38": [3.28, 5.07, 3.0], "O40": [9.06, 6.57, 8.51], "O41": [1.2, 5.86, 1.25], "O43": [11.47, 3.49, 0.34], "O44": [4.92, 0.29, 2.71], "O45": [10.36, 10.22, 7.28], "O46": [8.23, 7.53, 11.1], "O47": [8.14, 8.88, 5.05], "O48": [11.67, 1.44, 2.36], "O51": [4.99, 4.4, 6.69], "O52": [0.43, 5.81, 3.73], "O55": [3.58, 6.62, 0.01], "O58": [3.12, 9.2, 1.13], "O59": [0.37, 8.88, 7.98], "O61": [5.37, 0.29, 5.29], "O67": [8.2, 8.74, 2.29], "O68": [6.06, 7.19, 4.8], "O70": [0.53, 10.08, 4.47], "O73": [3.98, 7.4, 2.85], "O75": [5.83, 5.08, 3.59], "O77": [9.91, 3.88, 8.02], "O80": [6.49, 2.15, 6.98], "O85": [7.28, 10.17, 0.01], "O86": [5.89, 7.85, 0.86], "O89": [9.01, 0.77, 2.48], "O90": [10.59, 8.33, 3.97], "O91": [9.57, 1.11, 7.07], "O92": [7.4, 1.49, 0.45], "O95": [3.2, 8.42, 7.4], "O96": [9.02, 4.85, 10.7], "O98": [2.02, 10.89, 6.66], "O101": [10.69, 5.98, 1.52], "O103": [10.73, 10.43, 2.25], "O106": [8.99, 3.64, 1.78]}}, {"charge": "0", "unpaired_electrons": 0, "lowest_of_the_charges_tried_at_fermi_levels": "above 0.61 eV and below 4.96 eV", "formation_energy_in_r2scan_ev": -3.66, "bonds_of_the_added_Si": "O at 1.62, O at 1.62, O at 1.62, O at 1.63 Å", "unpaired_electrons_tried_in_either_method": [0], "starts": {"HSE06": 1, "r²SCAN": 9}, "largest_force_ev_per_angstrom": 0.016, "relaxed_positions_of_atoms_that_moved_over_0.15_angstrom": {"O36": [3.3, 10.46, 4.23], "O44": [4.9, 0.26, 2.7]}}, {"charge": "−1", "unpaired_electrons": 1, "carriers": "some trapped elsewhere in the film", "formation_energy_in_r2scan_ev": 0.62, "correction_included_in_hse06_ev": 0.3, "bonds_of_the_added_Si": "O at 1.62, O at 1.63, O at 1.63, O at 1.63 Å", "atoms_with_most_spin": [{"atom": "Ge14", "spin": 0.52, "from_the_added_atom_angstrom": 6.2, "bonds": "O at 1.79, O at 1.79, O at 1.84 Å"}, {"atom": "O105", "spin": 0.12, "from_the_added_atom_angstrom": 5.7, "bonds": "Ge at 1.71, Ge at 1.84 Å"}, {"atom": "O90", "spin": 0.11, "from_the_added_atom_angstrom": 6.8, "bonds": "Ge at 1.73, Ge at 1.93 Å"}], "other_minima": [{"uncorrected_energy_over_this_in_hse06_ev": 0.45, "unpaired_electrons": 1, "carriers": "some spread over the cell"}], "unpaired_electrons_tried_in_either_method": [1], "starts": {"HSE06": 2, "r²SCAN": 13}, "largest_force_ev_per_angstrom": 0.045, "relaxed_positions_of_atoms_that_moved_over_0.15_angstrom": {"Ge1": [4.17, 6.12, 3.88], "Ge3": [2.21, 4.46, 9.08], "Ge6": [8.94, 7.59, 3.29], "Ge10": [6.96, 5.67, 4.58], "Ge13": [1.4, 4.65, 3.51], "Ge14": [11.07, 9.85, 4.06], "Ge18": [5.08, 8.73, 7.6], "Ge19": [1.28, 6.23, 11.45], "Ge20": [6.69, 8.9, 4.9], "Ge25": [0.61, 1.97, 8.32], "Ge26": [-0.49, 6.76, 2.53], "Ge31": [10.85, -0.01, 6.56], "Ge33": [10.52, 0.1, 2.05], "Ge35": [7.3, 8.36, 0.43], "O36": [3.37, 10.45, 4.26], "O38": [2.81, 5.52, 3.01], "O41": [0.51, 5.79, 1.3], "O44": [4.94, 0.26, 2.72], "O45": [10.64, 10.2, 7.18], "O46": [8.06, 7.35, 10.72], "O47": [8.4, 8.72, 4.58], "O50": [7.45, 4.65, 5.89], "O51": [4.84, 4.42, 7.01], "O52": [0.03, 5.67, 3.85], "O55": [3.29, 6.43, 0.38], "O60": [2.81, 5.85, 8.23], "O62": [8.39, 5.97, 3.67], "O63": [5.32, 9.51, 9.12], "O67": [7.92, 8.2, 2.02], "O71": [6.12, 9.52, 6.44], "O74": [10.56, 8.5, 9.56], "O75": [5.54, 5.02, 3.8], "O76": [10.74, -0.1, 0.29], "O83": [0.54, 8.2, 2.36], "O85": [7.39, 10.03, -0.13], "O86": [5.64, 7.86, 0.32], "O87": [0.02, 1.12, 6.93], "O90": [10.67, 7.69, 3.3], "O95": [3.37, 8.64, 7.17], "O97": [1.27, 3.53, 7.94], "O99": [1.03, 5.09, 10.18], "O100": [1.4, 3.35, 2.33], "O101": [10.31, 5.91, 1.56], "O103": [10.39, 10.27, 2.46], "O105": [10.45, 11.44, 4.77]}}, {"charge": "−2", "unpaired_electrons": 0, "carriers": "some trapped elsewhere in the film", "lowest_of_the_charges_tried_at_fermi_levels": "above 4.96 eV", "formation_energy_in_r2scan_ev": 4.27, "correction_included_in_hse06_ev": 1.08, "bonds_of_the_added_Si": "O at 1.58, O at 1.64, O at 1.65, O at 1.66 Å", "trapped_pairs": [{"what": "a pair of electrons", "mainly_on": [{"atom": "Ge20", "share": 0.51, "from_the_added_atom_angstrom": 3.2, "bonds": "O at 1.89, O at 1.90, O at 1.95 Å"}, {"atom": "O68", "share": 0.13, "from_the_added_atom_angstrom": 4.3, "bonds": "Ge at 1.72, Ge at 1.95 Å"}, {"atom": "O88", "share": 0.12, "from_the_added_atom_angstrom": 1.6, "bonds": "Si at 1.58, Ge at 1.90 Å"}]}], "unpaired_electrons_tried_in_either_method": [0, 2], "starts": {"HSE06": 1, "r²SCAN": 21}, "largest_force_ev_per_angstrom": 0.04, "relaxed_positions_of_atoms_that_moved_over_0.15_angstrom": {"Ge4": [4.96, 1.92, 2.57], "Ge6": [9.38, 7.63, 3.02], "Ge8": [4.96, 1.26, 6.63], "Ge10": [7.24, 5.99, 4.59], "Ge12": [6.67, 3.93, 6.92], "Ge14": [10.87, 10.02, 4.07], "Ge19": [1.36, 6.42, 11.17], "Ge20": [6.96, 9.4, 5.05], "Ge22": [-0.01, 11.71, -0.04], "Ge23": [9.93, 2.16, 8.61], "Ge27": [1.56, 9.08, 0.99], "Ge29": [10.02, 4.23, 0.68], "Ge31": [10.73, -0.03, 6.68], "Ge32": [2.72, 2.3, 4.91], "Ge34": [7.92, 2.02, 1.82], "O36": [3.1, 10.37, 4.08], "O38": [3.14, 5.23, 2.95], "O41": [0.4, 5.88, 0.79], "O42": [0.98, 8.11, 10.85], "O43": [11.13, 2.94, 0.28], "O44": [4.66, 0.21, 2.62], "O45": [10.52, 10.22, 7.33], "O47": [10.02, 8.54, 4.41], "O48": [11.81, 1.29, 2.45], "O49": [7.29, 4.34, 8.5], "O50": [7.69, 4.73, 5.76], "O51": [5.03, 4.43, 6.73], "O52": [0.43, 5.89, 3.7], "O53": [1.67, 3.69, 4.91], "O55": [3.33, 6.54, 0.29], "O56": [4.63, 0.3, 8.04], "O58": [3.31, 9.29, 1.01], "O60": [2.9, 5.66, 7.94], "O61": [5.07, 0.34, 5.18], "O62": [8.71, 6.16, 3.65], "O64": [1.78, 0.88, 4.54], "O66": [6.64, 2.23, 2.97], "O68": [6.61, 7.49, 5.13], "O70": [0.26, 10.09, 4.59], "O71": [5.76, 9.72, 6.47], "O73": [4.5, 7.58, 2.83], "O75": [5.89, 5.27, 3.71], "O76": [10.82, -0.09, 0.22], "O77": [9.97, 3.81, 8.06], "O78": [0.79, 10.63, 1.06], "O80": [6.44, 2.18, 6.81], "O83": [1.05, 7.99, 2.22], "O85": [7.35, 10.09, -0.06], "O86": [5.81, 7.78, 0.42], "O88": [5.72, 9.99, 3.74], "O89": [9.07, 0.92, 2.51], "O90": [10.77, 7.66, 1.98], "O91": [9.52, 1.04, 7.33], "O92": [7.27, 1.14, 0.46], "O96": [9.31, 4.94, 10.61], "O98": [1.95, 10.89, 6.63], "O99": [1.12, 5.34, 9.85], "O100": [1.35, 3.52, 2.13], "O101": [10.69, 5.15, 1.95], "O103": [10.48, 10.42, 2.43], "O104": [-0.17, 11.03, 9.73], "O105": [10.2, 11.4, 4.9], "O106": [8.51, 3.55, 1.28], "O107": [3.98, 2.68, 3.78], "Si108": [4.57, 11.07, 3.85]}}]}